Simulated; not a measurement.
{"formula": "C12H21BrO3", "space_group": "P-1", "property": "Bader charges", "method": {"name": "r²SCAN+rVV10, with Bader's analysis of the density", "program": "our DFT code", "known_error": "In our tests on over 100 crystals, our DFT code's and VASP's mean charges of an element differed by 0.01 e in the median, and by about 0.3 e at most, in perchlorates, where our DFT code's match a calculation with all the electrons."}, "notes": ["Sites are numbered by element in the order of the structure's list, and are given only where an element's atoms differ by 0.05 e or more.", "A Bader charge is not an oxidation state: in a salt it's usually smaller, and in an alloy it also counts how the atoms share the space.", "Our own script averages the atoms' charges, and gives any maximum of the density on a bond between two like atoms of a non-metal or metalloid to those atoms.", "The remaining notes are on the crystal's structure and ground state.", "In a crystal of molecules, the gap in r²SCAN+rVV10 was typically 35 to 45% narrower than by G₀W₀ in our tests."], "structure": {"cell": {"a": 6.4, "b": 7.419, "c": 14.401, "alpha": 95.74, "beta": 98.68, "gamma": 110.94}, "sites": [["C", "2i", 0.0446, 0.4046, 0.3345], ["C", "2i", 0.0545, 0.4401, 0.2322], ["C", "2i", 0.1187, 0.178, 0.9335], ["C", "2i", 0.1329, 0.6613, 0.2265], ["C", "2i", 0.1561, 0.6937, 0.1248], ["C", "2i", 0.1798, 0.6741, 0.8315], ["C", "2i", 0.2687, 0.5245, 0.4028], ["C", "2i", 0.3381, 0.7408, 0.3996], ["C", "2i", 0.348, 0.226, 0.9945], ["C", "2i", 0.3523, 0.7954, 0.3], ["C", "2i", 0.3851, 1.0112, 0.3022], ["C", "2i", 0.4289, 0.2252, 0.7236], ["H", "2i", 0.0017, 0.2483, 0.3356], ["H", "2i", -0.0041, 0.7067, 0.2438], ["H", "2i", 0.0942, 0.5601, 0.6429], ["H", "2i", 0.1439, 0.2325, 0.1783], ["H", "2i", 0.1732, 0.6684, 0.9064], ["H", "2i", 0.2069, 0.5835, 0.09], ["H", "2i", 0.2361, 0.8273, 0.8219], ["H", "2i", 0.2312, 0.036, 0.3114], ["H", "2i", 0.2586, 0.4971, 0.4754], ["H", "2i", 0.2759, 0.8398, 0.1226], ["H", "2i", 0.3057, 0.6163, 0.8129], ["H", "2i", 0.2802, 0.1244, 0.6713], ["H", "2i", 0.3548, 0.2974, 0.0654], ["H", "2i", 0.3821, 0.0933, 0.9985], ["H", "2i", 0.4041, 0.4806, 0.3825], ["H", "2i", 0.4302, 0.0613, 0.2367], ["H", "2i", 0.4064, 0.1851, 0.7935], ["H", "2i", 0.4782, 0.329, 0.9641], ["H", "2i", 0.433, 0.3732, 0.7248], ["H", "2i", 0.4981, 0.8283, 0.449], ["H", "2i", 0.5244, 0.1021, 0.3611], ["O", "2i", 0.003, 0.9813, 0.1128], ["O", "2i", 0.0609, 0.334, 0.9349], ["O", "2i", 0.2196, 0.3724, 0.1999], ["Br", "2i", 0.115, 0.8295, 0.4576]], "relaxed_in": "r²SCAN+rVV10", "starting_structure": "a measured one from the Crystallography Open Database"}, "values": {"mean_charges_e": {"C": 0.22, "H": 0.06, "O": -1.19, "Br": -0.23}, "charges_of_unlike_sites_e": {"C1": 0.02, "C2": 0.53, "C3": 1.64, "C4": 0.03, "C5": 0.41, "C6": -0.03, "C7": 0.03, "C8": -0.02, "C9": -0.03, "C10": 0.08, "C11": -0.02, "C12": -0.04, "H1": 0.01, "H2": 0.02, "H3": 0.01, "H4": 0.62, "H5": 0.02, "H6": 0.07, "H7": 0.01, "H8": 0.02, "H9": 0.03, "H10": 0.05, "H11": 0.02, "H12": 0.02, "H13": 0.1, "H14": 0.04, "H15": 0.03, "H16": 0.0, "H17": -0.01, "H18": 0.06, "H19": 0.04, "H20": 0.07, "H21": 0.02, "O1": -1.26, "O2": -1.15, "O3": -1.17}, "mean_basin_volumes_Å3": {"C": 7.7, "H": 6.4, "O": 15.2, "Br": 34.7}}, "ground_state": {"method": "r²SCAN+rVV10", "program": "our DFT code", "energy_above_hull_meV_per_atom": 113, "magnetic_order": "none"}, "notes_on_the_results": {"notes": ["The remaining notes are on the crystal's structure and ground state.", "Its volume ends 6% smaller than in the measured structure from which it began. The calculation leaves out thermal and zero-point expansion."]}, "run_times": {"this_property": ["Our DFT code, r²SCAN+rVV10 single point with Bader charges (74 atoms, 72 k-points): 57 s on 16 vCPUs (Intel Xeon)."]}}